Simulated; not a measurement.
{"formula": "Tl2NpO2Cl4", "space_group": "C2/m", "property": "relaxed structure and formation energy", "method": {"name": "r²SCAN+U (U = 1 eV on Np)", "program": "dft", "known_error": "On 18 oxides and halides of Np and Pu in our tests, each left out of the fit of its elements' energies, it missed measured formation enthalpies by 0.04 eV per atom on average, but, partly against estimated enthalpies, it put some halides 0.05 to 0.27 too low."}, "notes": ["A learned potential took the relaxation's first steps, and DFT finished it. No distortion of lower symmetry was looked for, except any that an order of spins or orbitals brings, so the crystal may be unstable against one.", "The values with spin–orbit coupling rest on a further run, with no atom moved and the spins started along c. All the others leave it out.", "The hull is built from a list of measured and predicted phases of these elements, in the same method. Most of those were relaxed by a learned potential and then loosely by DFT, which in a few left the potential's cell as it was.", "The energies of the metals with a U, and of O₂, F₂ and Cl₂, each have a shift that is fitted to measured formation enthalpies.", "In our tests on halides, partly against estimated enthalpies, the method favoured trivalent Np too much, by up to 0.25 eV per atom, which bears on the energy above the hull.", "The formation energy is relative to hcp Tl, Np's fitted energy, O₂'s fitted energy and Cl₂'s fitted energy.", "Our list of phases has no other structure of this formula, so none was compared.", "The moments on neptunium are the spins alone, without the orbital moment, which opposes the spin and is usually as large or larger. The real moments on neptunium, and their order, may be quite different, or they may vanish.", "Neptunium has no stable isotope, so this crystal is radioactive.", "The formation energy isn't corrected for spin–orbit coupling.", "In our tests on NpO₂ and PuO₂, the gap in r²SCAN+U was 0.9 to 1.4 eV too narrow (against the measured gaps in McCleskey et al., J. Appl. Phys. 113, 013515, 2013).", "With spin–orbit coupling a gap in r²SCAN+U is usually too narrow, so it needn't be nearer the real one than the gap without.", "r²SCAN+U can choose the wrong magnetic order, or give one to a crystal that really has none."], "caution": "Some of these results are doubtful; see the notes after them.", "structure": {"cell": {"a": 11.34, "b": 7.492, "c": 5.495, "beta": 96.96}, "sites": [["Tl", "4i", 0.3384, 0, 0.7049], ["Np", "2a", 0, 0, 0], ["O", "4i", 0.1164, 0, 0.2401], ["Cl", "8j", 0.1113, 0.2582, 0.7819]], "relaxed_in": "r²SCAN+U (U = 1 eV on Np)", "before_relaxation": {"source": "a calculated one from the Alexandria database", "space_group": "C2/m", "cell": {"a": 11.75, "b": 7.558, "c": 5.597, "beta": 96.93}, "sites": [["Tl", "4i", 0.329, 0, 0.7083], ["Np", "2a", 0, 0, 0], ["O", "4i", 0.1134, 0, 0.2439], ["Cl", "8j", 0.1098, 0.2555, 0.7911]]}}, "values": {"formation_energy_eV_per_atom": -1.842, "energy_above_hull_meV_per_atom": 40, "band_gap_eV": 1.79, "gap_is_direct": false, "least_direct_gap_eV": 1.91, "density_g_per_cm3": 5.87, "volume_Å3_per_atom": 25.74, "magnetic_order": "ferromagnetic", "kind_of_order_is_decided_in_this_method": false, "net_moment_μB_per_formula_unit": 1.0, "band_gap_with_spin_orbit_eV": 1.52, "dimensions_of_bonding": 3, "is_polar": false, "nearest_neighbours_Å": {"Np–O": 1.75, "Np–Cl": 2.67, "Tl–Cl": 3.29}, "neighbours": {"Tl": "8 Cl (2 at 3.29, 4 at 3.34 and 2 at 3.57 Å) [distorted TlCl₈ cube]", "Np": "2 O at 1.75 Å (180° apart) and 4 Cl at 2.67 Å [NpO₂Cl₄ octahedron, uneven bonds]", "O": "1 Np at 1.75 Å", "Cl": "1 Np at 2.67 Å and 4 Tl (1 at 3.29, 2 at 3.34 and 1 at 3.57 Å)"}, "shortest_distances_of_other_pairs_Å": {"Tl–O": 3.36}, "lowest_mixture_of_other_formulas": [{"formula": "TlCl2", "space_group": "I4_1/a", "share_of_atoms": 0.667, "formation_energy_eV_per_atom": -0.991, "structure_is_from": "the Materials Project"}, {"formula": "NpO2", "space_group": "Fm-3m", "share_of_atoms": 0.333, "formation_energy_eV_per_atom": -3.662, "structure_is_from": "the Materials Project"}], "energy_above_that_mixture_meV_per_atom": 40}, "notes_on_the_results": {"notes": ["Another state ties with parallel spins, which are shown by convention.", "The lowest orders that were compared lie within 1 meV per magnetic atom of each other, so in this method the crystal would order only below about 10 K, if at all, unless other pairs of spins couple more strongly.", "Through its 8 Cl, Tl shares faces with 2 Tl, edges with 6 Tl and 3 Np, and corners with 4 Tl and 2 Np. Through its 2 O and 4 Cl, Np shares edges with 6 Tl, and corners with 4 Tl.", "The relaxed crystal is itself among the listed phases, one from Alexandria.", "The magnetic order is undecided, since the lowest states are too close to rank with confidence.", "The gap depends on the order: in r²SCAN+U and on the same k-points, another state, with opposed spins and no net moment, has a gap that is 0.11 eV wider.", "Occupations of the f shells' natural orbitals, out of 1 for each spin, with U = 1 eV on Np: Np, majority 1.00, 0.65, 0.31, 0.30, 0.12, 0.11, 0.04 and minority 0.61, 0.26 × 2, 0.09, 0.08, 0.04, 0.00. These 5f orbitals are found without spin–orbit coupling, which would mix them, so the real states are combinations of them.", "The electrons with a U may settle in several states, and this is the lowest that a search found in this cell.", "The band gap runs from the top of the valence bands at the zone-boundary point k = (1, 0, −0.5) in the minority spin to the bottom of the conduction bands at the zone-boundary point k = (0.5, 0.5, −0.5) in the other. The least direct gap within one spin lies at a point near k = (0.22, 0.58, −0.47). Here k is in the reciprocal axes of the conventional cell."]}, "run_times": {"relaxation_and_ground_state": ["The learned potential PET-OMat, first guess at the structure, which DFT may not use (9 atoms): 10 s on 4 vCPUs (Intel Xeon).", "r²SCAN+U single point, 12 runs: from 15 s (9 atoms, 48 k-points, light settings) to 66 s (18 atoms, 25 k-points, spin-polarised, light settings) on 4 vCPUs (Intel Xeon), summing to 7.2 min.", "r²SCAN+U single point, 3 runs (spin-polarised): from 16 s (18 atoms, 24 k-points, light settings) to 24 s (9 atoms, 36 k-points) on 16 vCPUs (Intel Xeon), summing to 58 s.", "r²SCAN+U search for the lowest filling of the orbitals, 2 runs (9 atoms, 12 k-points, spin-polarised, light settings): 16 to 18 s each on 4 vCPUs (Intel Xeon).", "r²SCAN+U relaxation, 4 runs (spin-polarised): from 51 s (9 atoms, 36 k-points, 13 steps) to 4.1 min (18 atoms, 126 k-points, 2 steps) on 16 vCPUs (Intel Xeon), summing to 7.0 min.", "r²SCAN+U single point with band energies, 3 runs (9 atoms, 252 k-points, spin-polarised): from 18 s (bands at 53 k-points) to 45 s (bands at 15 k-points) on 16 vCPUs, summing to 82 s.", "r²SCAN+U single point with band energies (9 atoms, 30 k-points, bands at 17 k-points, spin-polarised): 41 s on 4 vCPUs (Intel Xeon).", "r²SCAN+U+SOC single point with band energies, 2 runs (9 atoms, 30 k-points): 83 s (bands at 17 k-points) and 3.1 min (with a search for the band edges over many further k-points) on 16 vCPUs (Intel Xeon).", "Together these used 4.3 vCPU-hours."]}}